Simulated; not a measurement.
{"formula": "Na2Cr2SnS6", "space_group": "C2/m", "property": "electric field gradients and quadrupole couplings", "method": {"name": "r²SCAN", "program": "dft", "known_error": "In our tests on 74 crystals, none a known magnet or with a U, 83 quadrupole couplings lay typically 10% from the measured ones, but small ones can be far off, and in four salts with nearly degenerate d orbitals Fe's Mössbauer splittings were mostly 1.6 to 3 times too large."}, "notes": ["The gradients are for atoms at rest. Vzz is the tensor's principal value of largest size. A coupling is the size of eQVzz/h, for the isotope's tabulated quadrupole moment Q (Stone, IAEA, INDC(NDS)-0833, 2021). A site's number counts its element's sites in the structure's order.", "Spin–orbit coupling is left out, which can move the gradients at and beside Sn. In our tests it moved some heavy elements' by next to nothing, and Bi's in Bi₂Se₃ by over half.", "The gradients are those of the magnetic state, whose order, uneven filling of the orbitals or slight distortion can give a site a gradient or an asymmetry that the structure's symmetry forbids. Where it makes a site's atoms differ, the largest is given. An NQR line leaves out the hyperfine field of that order, which would split it.", "The remaining notes are on the crystal's structure and ground state.", "r²SCAN can choose the wrong magnetic order, or give one to a crystal that really has none."], "caution": "The crystal's structure or ground state is in some doubt; see the notes after the results.", "structure": {"cell": {"a": 6.196, "b": 10.813, "c": 6.983, "beta": 106.71}, "sites": [["Na", "4g", 0, 0.1638, 0], ["Cr", "4h", 0, 0.3328, 0.5], ["Sn", "2c", 0, 0, 0.5], ["S", "4i", 0.2791, 0, 0.296], ["S", "8j", 0.2386, 0.1753, 0.7014]], "relaxed_in": "r²SCAN", "starting_structure": "a calculated one from the Alexandria database"}, "values": {"sites": {"Na": {"Vzz_1e21_V_per_m2": -0.41, "asymmetry": 0.13, "Vzz_axis": "at 42° to its shortest bond (to S)", "isotope": "23Na", "quadrupole_coupling_size_MHz": 1.04, "highest_NQR_line_MHz": 0.523}, "Cr": {"Vzz_1e21_V_per_m2": 0.41, "asymmetry": 0.23, "isotope": "53Cr", "quadrupole_coupling_size_MHz": 1.5, "highest_NQR_line_MHz": 0.755}, "Sn": {"Vzz_1e21_V_per_m2": -4.51, "asymmetry": 0.36}, "S1": {"Vzz_1e21_V_per_m2": 5.15, "asymmetry": 0.43, "isotope": "33S", "quadrupole_coupling_size_MHz": 8.65, "highest_NQR_line_MHz": 4.46}, "S2": {"Vzz_1e21_V_per_m2": 3.98, "asymmetry": 0.72, "isotope": "33S", "quadrupole_coupling_size_MHz": 6.69, "highest_NQR_line_MHz": 3.62}}}, "ground_state": {"method": "r²SCAN", "program": "dft", "energy_above_hull_meV_per_atom": 0, "magnetic_order": "antiferromagnetic"}, "notes_on_the_results": {"notes": ["The remaining notes are on the crystal's structure and ground state.", "Without a U, the gap in r²SCAN of a compound with moments on an open d shell can be several times too narrow."]}, "run_times": {"this_property": ["r²SCAN single point with electric field gradients (22 atoms, 90 k-points, spin-polarised): 40 s on 16 vCPUs (Intel Xeon)."]}}